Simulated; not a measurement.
{"formula": "V4GaC2As", "space_group": "P-6m2", "property": "plasma frequency and Fermi velocity", "method": {"name": "r²SCAN", "program": "The DFT code and BoltzTraP2 26.3.1", "known_error": "In our tests on 28 metals, its plasma frequencies missed the measured ones by 13% in the median and were mostly too high, most of all in the magnets Fe and FeSn, at 1.7 and 2.6 times the measured."}, "notes": ["BoltzTraP2 interpolated the bands from 208 irreducible k-points. The sums over the Fermi surface are at 300 K, without spin–orbit coupling. The plasma frequency is Drude's, unscreened. All electrons are taken to have one mean free path λ, which isn't calculated. Correlations that make electrons heavier are left out."], "structure": {"cell": {"a": 3.014, "c": 11.996}, "sites": [["V", "2g", 0, 0, 0.3494], ["V", "2h", "1/3", "2/3", 0.1716], ["Ga", "1a", 0, 0, 0], ["C", "2i", "2/3", "1/3", 0.2578], ["As", "1d", "1/3", "2/3", 0.5]], "relaxed_in": "r²SCAN", "starting_structure": "a calculated one from the Open Quantum Materials Database"}, "values": {"plasma_frequency_eV": 3.42, "rms_fermi_velocity_1e5_m_per_s": 3.17, "resistivity_times_mean_free_path_1e-16_ohm_m2": 14.4, "lowest_plasma_frequency_eV": 1.99, "highest_plasma_frequency_eV": 3.95, "resistivity_times_mean_free_path_along_best_axis_1e-16_ohm_m2": 10.8, "resistivity_times_mean_free_path_along_worst_axis_1e-16_ohm_m2": 41.9}, "ground_state": {"method": "r²SCAN", "program": "dft", "energy_above_hull_meV_per_atom": 32, "magnetic_order": "none"}, "notes_on_the_results": {"notes": ["The plasma frequency is 3.95 eV in the ab plane and 1.99 along c, with a root mean square of 3.42. On their own k-mesh, these sums have 0.53 states per eV and atom at the Fermi level.", "The resistivity times λ is 10.8 × 10⁻¹⁶ Ω m² in the ab plane and 41.9 along c, with a harmonic mean of 14.4."]}, "run_times": {"this_property": ["r²SCAN single point with band energies, 2 runs (8 atoms, 676 k-points): 16 s (bands at 81 k-points) and 21 s (bands at 208 k-points) on 4 vCPUs (AMD EPYC).", "r²SCAN single point with band energies (8 atoms, 676 k-points, bands at 320 k-points): 13 s on 16 vCPUs (AMD EPYC).", "BoltzTraP2, band interpolation and Boltzmann transport, 2 runs (8 atoms, 6 bands): 6 s (81 irreducible k-points) and 6 s (208 irreducible k-points) on 4 vCPUs (AMD EPYC).", "Together these used 6.7 vCPU-minutes."]}}